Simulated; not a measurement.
{"film": "Cu", "face": "Cu(111)", "precursor": "Cu(hfac)2", "co_reactants": ["SiH4"], "abbreviations": {"Hhfac": "hexafluoroacetylacetone (enol), C5H2O2F6", "hfac": "hexafluoroacetylacetonate, C5HO2F6"}, "about": "A calculated cycle of thermal atomic layer deposition (ALD), in growth on one face of the film itself, so it says nothing of nucleation on another material. Its values are calculated, and use a measurement only where they say so. The precursor and the process may never have been tried, and volatility wasn't calculated. * marks an adsorbed species, (g) a gas and (s) a solid. Formulas show which atoms are joined, and no multiple bonds.", "caveat": "In rev-vdW-DF2's tests of this slab with Cl, CO and an adatom, a finer k-mesh than the energies' moved an energy of adsorption by up to 0.02 eV (1.4%), a wider cell (where the site was the same) by 0.03 eV (2.2%), and more held layers by 0.04 eV (3.0%), where the percentages are of those energies' mean size.", "series": ["Thermal ALD on Cu(111) with SiH4, in which the metal's precursor changes", "Thermal ALD on Cu(111) from Cu(hfac)2, in which the co-reactant changes", "Thermal ALD from Cu(hfac)2 and SiH4, in which the film or its face changes"], "conditions": "Cu(hfac)2 at 10 Pa for 2 s, then SiH4 at 100 Pa for 10 s, each followed by 5 s in vacuum.", "method": {"slab": "The slab was cut from the crystal at rev-vdW-DF2's lattice (a = 3.608 Å), and is 6.2 Å thick, with its lowest 50% of atoms held.", "dft": "Plane-wave PAW DFT in our DFT code. Each adsorbed fragment and each step was calculated alone on a slab about 11 to 14 Å wide. Learned potentials proposed poses and paths, and rev-vdW-DF2 gave the structures and the adsorbates' harmonic vibrations. r²SCAN+rVV10, optB88-vdW and RPBE are single points on those. optB88-vdW is close kin to rev-vdW-DF2, so their agreement shows little. RPBE has no dispersion, and can leave a molecule unbound on those structures, which acts as a false barrier to its landing, so its kinetics means little for bulky precursors.", "network": "The steps were listed by rule: the loss of each ligand, the scissions of small fragments, chosen transfers of H and of ligands, and the ways to volatile products. A step outside that list may be faster. A metal complex or silane that any of our cycles doses is taken only in the pose in which it lands, even where a step makes it on the face. Some have a form that is lower by 0.2 to about 2 eV, so such a step can be far too slow. A larger ligand breaks down only by the one or two routes that a rough search with the learned potential PET-MAD found easiest, and takes H in one order. That choice matters: for one Ru precursor, adding other cycles' carbon fragments cut the growth 7 to 600 times, and the precursor's own deposition thousands of times.", "rates": "Harmonic transition-state theory, on the adsorbates' own modes less a saddle's lowest, with those under 50 cm⁻¹ raised to that, and ideal gases with their full entropy. There's no tunnelling, and equivalent paths count once. Diffusion and a molecule's landing in its adsorbed state are assumed to have no barrier. An atom joins or leaves a solid, with no barrier, as a bare adatom. On a flat face a lone one usually lies well above the solid, so the last ligand may leave more easily at a real step or island. A metal atom can also do so with one of the face's O, as at a kink, and in a further run with one halogen. Either can give etching, which may or may not be real. Where DFT's layers of a compound film's own elements, or of Al or Zn, gather into islands, atoms also pass straight between those and the solids, which can speed etching as well as growth, though a step's values are a lone adatom's. Other atoms first have to leave theirs.", "simulation": "Our own mean-field rate equations, with 15 sites a nm² and nothing fitted to measurements, ran from the clean face for up to 100 cycles. Residues can go on building up for thousands, so even a growth that isn't marked as still changing may later fall, or stop. By-products never return, one with a metal, Si or B but no C or H leaves no faster than its vapour pressure in that functional allows (where it isn't also a reactant, and the calculated solids and 100 Pa of O2 can make it up; RPBE's is often many powers of ten above the others', and can give false etching), and the face keeps its structure. In a cycle, residues stay on top and block the face, and a solid that their chemical potentials favour is only noted. The precursor was also run by itself, on the steps that all its cycles on this face share, and once more with its metal's carbides, nitrides, oxides and phosphides free to grow and one atomic layer of the film within reach. Any carbon of its own can also become graphite, with no barrier, in a third such run, and in no other. In those three its own O, and its N except on a nitride, are crowded as its other fragments are. No other solid has a surface of its own, so the model can miss the growth of an oxide that ends a real window. The cycles ended sooner only where they repeated exactly, or were very slow to integrate. Any others are marked as still changing if their deposit varied by over 5% plus 0.005 atoms a nm² in the last 30, unless they swing. A swing's mean can depend on the time steps. Si or B that nothing takes up stays adsorbed, so its dose limits itself by assumption. Bare foreign adatoms that are under 1e-20 a site name no solid, unless the face also holds islands of them, or bare carbon chains.", "crowding": "A fragment's binding weakens as in DFT's layers of it, or of one with the same two or more atoms other than H, and steeply beyond the densest, which a small cell can make too sharp for a large ligand. Any other, and NH3, is raised by the layer's spreading pressure times its van der Waals footprint, and if it's volatile by at most its binding. Any attraction in DFT's layers is left out, unless single atoms gather into islands. A gas with a calculated vapour pressure counts as volatile above 1e-4 Pa, a sharp switch that can itself start or stop the growth. Only this cycle's own layers lend their curves, so another cycle on this face may crowd the same fragment differently. A molecule that may lie on top of the layer takes almost no room, so one that evaporates slowly can pile up past a layer. A metal complex's saddle is raised as its reactants are, and any other by the mean of its two sides. There are no hydrogen bonds between unlike species, so NH3 and H2O are hindered too much. In 5678 of our rev-vdW-DF2 calculations of a fragment or a saddle in a layer of another, made after this rule was chosen, the mean rise was 0.52 eV, and 0.80 eV by this rule, whose mean error was 0.50 eV (77% of the rises' mean size). 40% of those layers were of O, CO, Cl or F, and 75% on pure metals. A full layer can jam, since a step's products need their whole size in it, which can give a false lack of growth. Growth can be very sensitive to those sizes: making one residue 7% smaller cut one cycle's a hundredfold, and giving fragments that differ only in H their own sizes, in place of one, moved some onsets by over 200 K, in several functionals alike. The model also assumes that H crowds only H, that bare metal atoms crowd only each other, that a co-reactant's own O, N, halogen, Si, B, Al or Zn species crowd only each other (but for O beside a halide or oxide precursor), and that all the rest crowd each other. In DFT's layers those groups do crowd each other. The assumption stands in for a real layer's defects and for reactions on top of it, so the groups' amounts can add up to more than a real face holds. One further run has a single group. Where a layer was calculated in two cells, and its lone fragment binds more strongly in the wider one than in the narrower, that gain is left out, as is any smaller repulsion."}, "checks_against_measurements": ["This model missed our pass mark against published processes (70% of each outcome right, and temperatures within 50 K, better than guessing their median and 75% in order). So did an earlier version, whose cases guided its changes. It ran at its own doses, on flat faces, and is fitted to no case, but wasn't built blind to any. Growth counted, self-limited or not, at any temperature that the paper tried, unless one foreign solid stayed favoured. The figures are rev-vdW-DF2's. Its new cases are too few for a pass. Of 6 processes that grew the metal, it grew it in 3, but all of those are just old cases with one more dose. In 6 that grew an oxide or a nitride, it grew no metal, but nothing else either. For 7 precursors, its temperatures of decomposition were a mean 219 K from the published ones (42% of the absolute temperature; +162 K with its sign), or 120 K (23%; +40 K) if their carbon can become graphite, against 85 K for guessing their median. Many of the published ones are only upper bounds, and one is disputed. On the old cases, which are no test of the changes, it grew the metal in 19 of the 24 that did (RPBE in 4, and rev-vdW-DF2 in 2 if every adsorbate crowds every other), and wrongly in 3 of the 11 that didn't. It was off by 78 K (16%; +58 K) in 18 lowest reported temperatures of growth, against 47 K for guessing, and by 267 K (50%; +255 K) in 8 of decomposition, or 126 K (24%; +37 K) with graphite, against 86 K. Temperatures outside 50 to 650 °C count as those ends, and without graphite 9 of the 15 precursors didn't decompose below 650 °C. Most of the processes that grew the metal burn the ligands of Ru, Rh or Ir, and none confirms the model's growth from a chloride, or of a silicide or an aluminide.", "The model also missed our pass mark on published processes for Co, Cu, Ni, Pt, W and four nitrides, with no silicide or aluminide among them. They were listed beforehand, but the model was then changed after runs on closely related cycles, and a few weren't calculated. In rev-vdW-DF2 it grew the metal in 13 of 15 that did (7 if every adsorbate crowds every other, and 4 in RPBE), though two of those were only a Cu precursor's own decomposition. The count stayed at 13 until more of nitrogen's steps were added, which made it 14, but that came after these results had been seen, so the gain is no test. It grew the metal in just 2 of 12 more that had been set aside as poorer tests. It grew a conducting nitride in 2 of 10 that did, and only from 450 °C. Of 28 that gave an oxide, another nitride or nothing, it wrongly grew the conductor in 11 (4 with that crowding), and nothing in 14. With O₂ or O₃ as the only co-reactant, all 12 processes of Co, Cu, Ni and W really gave oxides, but it gave the metal in 7. It was off by a mean 122 K (23% of the absolute temperature; +89 K with its sign) in 11 lowest reported temperatures of growth, most of all on the nitrides, against 79 K for guessing their median. In 11 temperatures of decomposition, many only bounds and none on Cu or Ni, it was off by 264 K (51%; +264 K), or 135 K (26%; +84 K) with graphite, against 66 K. Those figures count as 650 °C the 2 that didn't grow below that, and the 7 that didn't decompose (1 with graphite).", "Against the tabulated enthalpies of 26 whole reactions of 12 precursors (halides, carbonyls and RuO₄), for each molecule of precursor, the mean absolute error was 1.57 eV (47% of the mean size) in rev-vdW-DF2, 1.59 (47%) in r²SCAN+rVV10, 1.94 (57%) in optB88-vdW and 1.76 (52%) in RPBE. Every one was too far uphill in every method, so the methods' spread doesn't show this error. VASP repeated three of them in all but RPBE, and was a further 0.05 to 0.36 eV uphill (2% to 13% of the error). In rev-vdW-DF2, 93 differences between them of over 0.3 eV (5.1 on average) were 15% off, and 95% had the right sign. So rev-vdW-DF2 missed our pass mark (0.5 eV and 15%). For 3 that burn two precursors' ligands, the mean absolute error was 5.53 eV (8.9% of the mean size) in rev-vdW-DF2, 4.46 (7.1%) in r²SCAN+rVV10, 5.67 (9.1%) in optB88-vdW and 4.88 (7.8%) in RPBE. So rev-vdW-DF2 missed our pass mark (the same).", "Against 15 barriers of small molecules on Ru, Rh, Ir and NiAl, derived from measurements (three are those of functionals that match molecular beams, one of them RPBE), the mean absolute error was 0.41 eV (46% of the mean size) in rev-vdW-DF2, 0.50 (55%) in r²SCAN+rVV10, 0.35 (39%) in optB88-vdW and 0.16 (18%) in RPBE. On average rev-vdW-DF2 put the 7 from the gas 0.56 eV (77%) too low, the 5 splittings on the surface 0.29 eV (31%) too low and the 3 recombinations 0.28 eV (22%) too high. In rev-vdW-DF2, 29 differences between them of over 0.2 eV (0.87 on average) were 58% off, and 86% had the right sign. So rev-vdW-DF2 missed our pass mark (0.2 eV and 25%, with differences under 50% off and 85% right in sign). RPBE met it. Trends between faces are barely tested. No measured case had a halogen, a precursor or a large ligand, or was on Mo or a silicide.", "Against 9 binding energies of H, O and small molecules on Ru, Rh and Ir, derived from measurements, the mean absolute error was 0.33 eV (29% of the mean size) in rev-vdW-DF2, 0.49 (43%) in r²SCAN+rVV10, 0.33 (29%) in optB88-vdW and 0.29 (25%) in RPBE. In rev-vdW-DF2, all of them were too strong. RPBE's error is mostly that of NH₃ and two alkanes, which it binds too weakly or not at all. In rev-vdW-DF2, 7 differences between them of over 0.2 eV (0.61 on average) were 25% off, and 100% had the right sign. So rev-vdW-DF2 missed our pass mark (0.2 eV and 25%, with differences under 50% off and 85% right in sign). Trends between faces are barely tested. No measured case had a halogen, a precursor or a large ligand, or was on Mo or a compound."], "this_network": {"fragments": 83, "steps": {"with a saddle": 112, "with an estimated top": 3, "dropped, since a fragment of theirs falls apart by itself": 1}, "layers": 15}, "how_steps_are_given": "Each functional's list is the reaction energy and the barrier (electronic, in eV), and log10 of the rate constant per second at 200, 300 and 400 °C. All are for the bare face, and count from reactants that lie apart, so crowding changes them. A rate is the constant times each reactant's coverage, and a landing's is for one site at its dose's pressure. The bonds and the prefactor are rev-vdW-DF2's, and the prefactor goes with the electronic barrier at 300 °C. The lists of fastest steps rank only scissions, chosen transfers and desorption, and not additions or most other reverse steps, which may be faster.", "cycle": {"simulation": "rev-vdW-DF2's at 400 °C", "outcome": "no growth of Cu, with solid C favoured", "route": "A closed route for one unit of film, which doesn't run at any useful rate. It's pieced together from the commonest steps in any of that simulation's cycles, with a preference for taking up a co-reactant and for ordinary by-products.", "net": {"reaction": "Cu(hfac)2(g) + SiH4(g) → Cu(s) + SiH3OC(CF3)(CHC(CF3)(O))(g) + Hhfac(g)", "electronic energy, and free energy at 200, 300 and 400 °C with each gas at 1 bar, in eV": {"rev-vdW-DF2": [-1.28, -1.43, -1.48, -1.53], "r²SCAN+rVV10": [-1.05, -1.19, -1.24, -1.29], "optB88-vdW": [-1.18, -1.32, -1.37, -1.42], "RPBE": [-1.0, -1.15, -1.2, -1.25]}, "agreement": "The functionals agree on the sign at 300 °C, where they differ by up to 0.28 eV, or 21% of its mean size.", "by_other_methods": {"about": "Enthalpy at 298 K, partly from measurement. The gases and the solid's free atoms are in each method, in Gaussians, with rev-vdW-DF2's vibrations. The atoms condense by their elements' measured enthalpies of sublimation (CRC Handbook, 2000), and a compound forms from its elements in rev-vdW-DF2. It has no spin–orbit coupling, whose lowering of a heavy atom would put deposition further downhill. No rate or simulation uses it. Against the tabulated enthalpies of 12 reductions of gaseous halides and oxides by H₂, the mean absolute error was 0.46 eV (20% of the mean size) in ωB97M-V, 0.55 (23%) in ωB97M(2) and 0.35 (15%) in CCSD(T). So ωB97M-V missed our pass mark (0.5 eV and 15%). On the 26 reactions by which the slabs' methods were checked, the mean absolute error was 0.72 eV (21% of the mean size) in ωB97M-V, 0.85 (25%) in ωB97M(2) and 0.32 (9.4%) in CCSD(T). On the 3 that burn ligands, the mean absolute error was 1.68 eV (2.7% of the mean size) in ωB97M-V, 1.68 (2.7%) in ωB97M(2) and 0.32 (2.1%) in CCSD(T) (on the 1 that gave a value). No scored case had Rh or Ir.", "enthalpy_at_25_°C_eV": {"ωB97M-V": -1.06, "ωB97M(2)": -1.13}}}, "doses": [{"dose": "Cu(hfac)2", "sum": "Cu(hfac)2(g) → Cu(s) + Hhfac(g) + CF3C(O)CC(CF3)O*", "steps": [{"step": "Cu(hfac)2(g) → Cu(hfac)2*", "rev-vdW-DF2": [-1.65, 0.0, 3.6, 3.5, 3.5], "r²SCAN+rVV10": [-2.08, 0.0, 3.6, 3.5, 3.5], "optB88-vdW": [-2.04, 0.0, 3.6, 3.5, 3.5], "RPBE": [0.42, 0.42, -5.9, -4.9, -4.2]}, {"step": "Cu(hfac)2* → Cu(hfac)* + hfac*", "rev-vdW-DF2": [0.04, 0.1, 11.5, 11.7, 11.9], "r²SCAN+rVV10": [-0.01, 0.11, 11.4, 11.6, 11.8], "optB88-vdW": [0.16, 0.16, 11.6, 11.8, 11.9], "RPBE": [-0.17, 0.04, 12.1, 12.2, 12.3], "bonds_at_the_saddle": "Cu–O 2.46 Å", "log10_prefactor": 12.6}, {"step": "Cu(hfac)* → Cu* + hfac*", "rev-vdW-DF2": [0.62, 0.69, 5.7, 7.0, 7.9], "r²SCAN+rVV10": [0.56, 0.67, 5.9, 7.1, 8.0], "optB88-vdW": [0.59, 0.63, 6.4, 7.5, 8.3], "RPBE": [1.07, 1.07, 1.6, 3.6, 5.0], "bonds_at_the_saddle": "Cu–O 3.89 Å", "log10_prefactor": 13.0}, {"step": "hfac* → CF3C(O)CC(CF3)O* + H*", "rev-vdW-DF2": [0.37, 1.15, 1.7, 3.6, 4.9], "r²SCAN+rVV10": [0.22, 1.15, 1.8, 3.6, 4.9], "optB88-vdW": [0.46, 1.26, 0.6, 2.6, 4.1], "RPBE": [0.62, 1.3, 0.2, 2.3, 3.8], "bonds_at_the_saddle": "C–H 1.70 Å", "log10_prefactor": 13.7}, {"step": "hfac* + H* → Hhfac*", "rev-vdW-DF2": [0.1, 0.88, 4.4, 6.0, 7.1], "r²SCAN+rVV10": [0.54, 1.17, 1.4, 3.5, 5.0], "optB88-vdW": [0.1, 0.91, 4.1, 5.8, 6.9], "RPBE": [-0.38, 0.68, 6.5, 7.8, 8.6], "bonds_at_the_saddle": "O–H 1.37 Å", "log10_prefactor": 13.7}, {"step": "Hhfac* → Hhfac(g)", "rev-vdW-DF2": [0.47, 0.47, 12.9, 13.1, 13.1], "r²SCAN+rVV10": [0.67, 0.67, 10.7, 11.8, 12.5], "optB88-vdW": [0.66, 0.66, 10.8, 11.9, 12.6], "RPBE": [-0.35, 0.0, 13.0, 13.1, 13.1], "log10_prefactor": 17.2}, {"step": "Cu* → Cu(s)", "reaction_energy_eV": {"rev-vdW-DF2": -0.81, "r²SCAN+rVV10": -0.97, "optB88-vdW": -0.76, "RPBE": -0.7}}]}, {"dose": "SiH4", "sum": "CF3C(O)CC(CF3)O* + SiH4(g) → SiH3OC(CF3)(CHC(CF3)(O))(g)", "steps": [{"step": "SiH4(g) → SiH4*", "rev-vdW-DF2": [-0.28, 0.0, 5.2, 5.1, 5.0], "r²SCAN+rVV10": [-0.64, 0.0, 5.2, 5.1, 5.1], "optB88-vdW": [-0.17, 0.0, 4.5, 4.3, 4.2], "RPBE": [0.36, 0.36, -1.1, -0.4, 0.2]}, {"step": "SiH4* → SiH3* + H*", "rev-vdW-DF2": [-0.46, 0.03, 13.0, 13.1, 13.1], "r²SCAN+rVV10": [-0.52, 0.01, 13.0, 13.1, 13.1], "optB88-vdW": [-0.45, 0.05, 13.0, 13.0, 13.1], "RPBE": [-0.47, 0.04, 13.0, 13.1, 13.1], "bonds_at_the_saddle": "Si–H 1.95 Å", "log10_prefactor": 13.3}, {"step": "CF3C(O)CC(CF3)O* + H* → hfac*", "rev-vdW-DF2": [-0.37, 0.78, 5.2, 6.7, 7.7], "r²SCAN+rVV10": [-0.22, 0.93, 3.7, 5.3, 6.5], "optB88-vdW": [-0.46, 0.8, 5.0, 6.5, 7.5], "RPBE": [-0.62, 0.67, 6.3, 7.6, 8.4], "bonds_at_the_saddle": "C–H 1.70 Å", "log10_prefactor": 13.5}, {"step": "hfac* + SiH3* → SiH3OC(CF3)(CHC(CF3)(O))*", "rev-vdW-DF2": [-0.11, 0.4, 7.2, 8.0, 8.5], "r²SCAN+rVV10": [-0.1, 0.5, 6.2, 7.1, 7.7], "optB88-vdW": [-0.21, 0.44, 6.8, 7.6, 8.2], "RPBE": [0.61, 0.61, 4.9, 6.1, 7.0], "bonds_at_the_saddle": "O–Si 2.33 Å", "log10_prefactor": 11.5}, {"step": "SiH3OC(CF3)(CHC(CF3)(O))* → SiH3OC(CF3)(CHC(CF3)(O))(g)", "rev-vdW-DF2": [0.78, 0.78, 10.5, 11.9, 12.9], "r²SCAN+rVV10": [1.49, 1.49, 2.9, 5.7, 7.5], "optB88-vdW": [0.95, 0.95, 8.7, 10.4, 11.6], "RPBE": [-1.41, 0.0, 13.0, 13.1, 13.1], "log10_prefactor": 18.8}]}]}, "competing_reactions": {"fastest_steps_of_each_reactant_and_ligand": {"Cu(hfac)2*": [{"step": "Cu(hfac)2* → Cu(hfac)* + hfac*", "values": "as above"}, {"step": "Cu(hfac)2* + H* → Cu(hfac)* + Hhfac*", "rev-vdW-DF2": [0.15, 5.1, 6.6, 7.7], "r²SCAN+rVV10": [0.53, 1.07, 2.7, 4.6, 6.0], "optB88-vdW": [0.25, 0.87, 4.8, 6.3, 7.4], "RPBE": [-0.54, 0.67, 6.9, 8.1, 8.9], "bonds_at_the_saddle": "Cu–O 2.40 Å, O–H 1.35 Å", "log10_prefactor": 14.0}, {"step": "Cu(hfac)2* → Cu(CF3C(O)CC(CF3)O)(hfac)* + H*", "rev-vdW-DF2": [0.36, 1.22, 1.7, 3.6, 5.0], "r²SCAN+rVV10": [0.08, 1.09, 3.0, 4.7, 5.9], "optB88-vdW": [0.46, 1.32, 0.6, 2.7, 4.2], "RPBE": [0.94, 1.64, -2.8, -0.1, 1.8], "bonds_at_the_saddle": "C–H 1.66 Å", "log10_prefactor": 14.3}, {"step": "Cu(hfac)2* → Cu(hfac)2(g)", "rev-vdW-DF2": [1.65, 1.65, 0.3, 3.3, 5.3], "r²SCAN+rVV10": [2.08, 2.08, -4.2, -0.5, 2.1], "optB88-vdW": [2.04, 2.04, -3.8, -0.1, 2.4], "RPBE": [-0.42, 0.0, 13.0, 13.1, 13.1], "log10_prefactor": 17.8}], "SiH4*": [{"step": "SiH4* → SiH3* + H*", "values": "as above"}, {"step": "SiH4* → SiH4(g)", "rev-vdW-DF2": [0.28, 0.28, 12.5, 12.9, 13.1], "r²SCAN+rVV10": [0.64, 0.64, 8.6, 9.7, 10.5], "optB88-vdW": [0.17, 0.17, 13.0, 13.1, 13.1], "RPBE": [-0.36, 0.0, 13.0, 13.1, 13.1], "log10_prefactor": 15.4}], "hfac*": [{"step": "hfac* → CF2C(O)CHC(CF3)O* + F*", "rev-vdW-DF2": [0.14, 0.92, 3.3, 4.9, 6.0], "r²SCAN+rVV10": [-0.16, 0.85, 4.0, 5.5, 6.5], "optB88-vdW": [0.12, 0.87, 3.8, 5.3, 6.4], "RPBE": [0.69, 1.33, -1.2, 1.2, 2.9], "bonds_at_the_saddle": "C–F 1.93 Å", "log10_prefactor": 13.0}, {"step": "hfac* → CF3C(O)CC(CF3)O* + H*", "values": "as above"}]}, "the_precursor_alone": {"about": "One dose and purge of the precursor on the clean face at 400 °C, in rev-vdW-DF2's simulation.", "gases_given_off_less_taken_up_per_nm2": {"Cu(hfac)2(g)": -2.0, "HF(g)": 1.2, "Hhfac(g)": 1.1, "C2H2(g)": 0.13, "H2(g)": 0.056, "C2H4(g)": 0.018}, "left_on_each_nm2": {"CF3C(O)CC(CF3)O*": 2.5, "F*": 0.67, "CCO*": 0.62}, "one_of_its_routes": "Cu(hfac)2(g) → Cu(s) + Hhfac(g) + CF3C(O)CC(CF3)O*", "steps": [{"step": "Cu(hfac)2(g) → Cu(hfac)2*", "values": "as above"}, {"step": "Cu(hfac)2* → Cu(hfac)* + hfac*", "values": "as above"}, {"step": "Cu(hfac)* → Cu* + hfac*", "values": "as above"}, {"step": "hfac* → CF3C(O)CC(CF3)O* + H*", "values": "as above"}, {"step": "hfac* + H* → Hhfac*", "values": "as above"}, {"step": "Hhfac* → Hhfac(g)", "values": "as above"}, {"step": "Cu* → Cu(s)", "values": "as above"}]}, "by_thermodynamics": {"about": "Each reactant's most favourable overall reaction by itself or with the film, whatever its rate, among the calculated solids and this network's gases, by rev-vdW-DF2's free energy at 300 °C.", "Cu(hfac)2": {"reaction": "4 Cu(s) + Cu(hfac)2(g) → 5 CuF2(s) + 8 C(s) + 2 CO2(g) + 2 HF(g)", "electronic energy, and free energy at 200, 300 and 400 °C with each gas at 1 bar, in eV": {"rev-vdW-DF2": [-5.39, -7.35, -7.71, -8.06], "r²SCAN+rVV10": [-7.94, -9.89, -10.25, -10.61], "optB88-vdW": [-6.79, -8.75, -9.11, -9.46], "RPBE": [-3.96, -5.91, -6.27, -6.63]}, "agreement": "The functionals agree on the sign at 300 °C, where they differ by up to 3.98 eV, or 48% of its mean size."}, "SiH4": {"reaction": "15/4 Cu(s) + SiH4(g) → 1/4 Cu15Si4(s) + 2 H2(g)", "electronic energy, and free energy at 200, 300 and 400 °C with each gas at 1 bar, in eV": {"rev-vdW-DF2": [-0.49, -1.08, -1.19, -1.31], "r²SCAN+rVV10": [-0.6, -1.19, -1.3, -1.42], "optB88-vdW": [-0.25, -0.95, -1.07], "RPBE": [-0.31, -0.9, -1.01, -1.13]}}}, "decomposition_in_the_gas": {"method": "Single points in Gaussian bases in our DFT code, on PBE0-D3(BJ) structures, for the single steps that a search with the learned potential OrbMol-v2 found likeliest. Saddles have transition-state theory's rates, and bonds that break without one a ceiling, from rejoining at every collision. The rates are for 10 Pa of the vapour in 100 Pa of N2, and are forward ones alone, so less is lost where the products rejoin. Surfaces, chains and routes of several steps aren't counted, and can be far faster. Against 5 measured rates of silanes' and aluminium alkyls' eliminations at high pressure, the rates were off by a mean factor of 18.1 in ωB97M-V, 19.8 in PBE0-D3(BJ) and 86.0 in r²SCAN-D4. As free-energy barriers, in ωB97M-V, 8 differences between them of over 0.2 eV (0.68 on average) were 29% off, and 100% had the right sign. So ωB97M-V missed our pass mark (tenfold, with differences under 50% off and 85% right in sign). No transition metal's rate was checked, nor the slowing at low pressure. These rates aren't in the simulation.", "Cu(hfac)2": {"fastest_at_400_°C": "Cu(hfac)2 → Cu(hfac) + hfac", "log10 of a ceiling on the calculated channels' forward rate per second at 200, 300 and 400 °C": {"ωB97M-V": [-12.0, -6.1, -2.0], "PBE0-D3(BJ)": [-12.3, -6.5, -2.4], "r²SCAN-D4": [-9.9, -5.6, -2.3], "ωB97M(2)": [-8.6, -3.4, 0.3]}}, "SiH4": {"fastest_at_400_°C": "SiH4 → SiH2 + H2", "doubts": ["This molecule is one of the check's. At 837 °C and high pressure, ωB97M-V's rate for single molecules is 7.4 times too slow."], "log10 of the calculated channels' forward rate per second at 200, 300 and 400 °C": {"ωB97M-V": [-13.9, -9.4, -6.3], "PBE0-D3(BJ)": [-14.8, -10.2, -6.9], "r²SCAN-D4": [-15.2, -10.5, -7.2], "ωB97M(2)": [-14.9, -10.2, -7.0], "CCSD(T)": [-14.4, -9.8, -6.7]}}}}, "simulated_growth": {"about": "Simulated every 25 °C. Growth is the metal's atoms a nm² in the last cycle, and counts from 0.15. It's unlimited, as in chemical vapour deposition, if it's over 30 or if a dose of the precursor by itself still deposits over a quarter as much after 200 to 1,900 s of it, on the shared steps, which lack any traps or routes that this cycle's add. That deposit may then still be changing, by tenfold or more. What one reactant deposits otherwise is named at about that share, and etching is a net loss of the metal. Such rates assume an endless supply of gas. Self-limited growth needn't be saturated, since the cycle may clear the residues that stop a reactant by itself. A window is where growth is self-limited, the metal's share of the deposit is within 9 at.% of the film's, the precursor doesn't go on depositing with its residues, and no foreign solid is named. One is named only if it's favoured at the end of every dose (in unlimited growth, of the precursor's), among the elements and the incomplete set of compounds, nearly all binary, that were calculated. The face also has to hold over one atom a nm² of each of its foreign elements, even if only in whole ligands, so a solid may be favoured within a window too. Of several, the one that gains most for each of its atoms is named, though another may be more stable. All four functionals put every checked deposition from a halide, a carbonyl or RuO4 too far uphill, by about half of its enthalpy's mean size, so a lack of growth, or etching, may be false even where they agree.", "doubt": "As the precursor lands, a ligand already lets go of much of its hold on the metal, so its binding includes that, and its first barriers aren't those of the whole molecule. Whether a search finds such a form is partly chance, and can make similar precursors' binding differ by over 2 eV. The precursor's carbon has no sink in the model's main runs, so any that stays shuts the face, and limits the growth by assumption. A lack of deposition by the precursor alone, or a window's upper end, is therefore no sign that it's stable. In the other limit, if its carbon can also become graphite with no barrier, which may be too easy, the precursor alone still stops up to 650 °C in rev-vdW-DF2. Other residues, or fragments that don't reach bare C, can still shut the face, so that is no sign of stability either.", "rev-vdW-DF2": {"outcomes": {"50 to 75 °C": "no growth of Cu, with solid Si favoured", "100 to 650 °C": "no growth of Cu, with solid C favoured"}, "°C": [100, 150, 200, 250, 300, 350, 400], "Cu in a cycle": [0, 0, 0, 0, 0, 0, 0], "Cu from the precursor alone, with no sink for its carbon": [0, 0, 0, 0, 0, 0, 0], "Cu from the precursor alone, if its residues can form solids, and its carbon graphite, with no barrier": [0, 0, 0, 0, 0, 0, 0], "C left in broken ligands by its first dose": [3.1, 10, 14, 14, 14, 14, 14], "at_400_°C_where_the_cycles_give_no_growth": {"left_on_each_nm2": {"Si*": 14, "CCO*": 2.6, "CF3C(O)CC(CF3)O*": 1.9, "F*": 0.62}, "most_limiting_step": "The face is still slowly filling with C, F and O, of which the doses remove less than they bring."}}, "r²SCAN+rVV10": {"outcomes": {"50 to 75 °C": "no growth of Cu, with solid Si favoured", "100 to 525 °C": "no growth of Cu, with solid C favoured", "550 to 650 °C": "no growth of Cu, with solid SiC favoured"}, "°C": [100, 150, 200, 250, 300, 350, 400], "Cu in a cycle": [0, 0, 0, 0, 0, 0, 0], "Cu from the precursor alone, with no sink for its carbon": [0, 0, 0, 0, 0, 0, 0], "Cu from the precursor alone, if its residues can form solids, and its carbon graphite, with no barrier": [0, 0, 0, 0, 0, 0, 0], "C left in broken ligands by its first dose": [3.9, 11, 14, 14, 12, 11, 10], "at_400_°C_where_the_cycles_give_no_growth": {"left_on_each_nm2": {"Si*": 14, "F*": 4.2, "CCO*": 2.0, "CF3C(O)CC(CF3)O*": 1.0}, "most_limiting_step": "The face is still slowly filling with C, F and O, of which the doses remove less than they bring."}}, "optB88-vdW": {"outcomes": {"50 to 100 °C": "no growth of Cu, with solid Si favoured", "125 to 650 °C": "no growth of Cu, with solid C favoured"}, "°C": [100, 150, 200, 250, 300, 350, 400], "Cu in a cycle": [0, 0, 0, 0, 0, 0, 0], "Cu from the precursor alone, with no sink for its carbon": [0, 0, 0, 0, 0, 0, 0], "Cu from the precursor alone, if its residues can form solids, and its carbon graphite, with no barrier": [0, 0, 0, 0, 0, 0, 0], "C left in broken ligands by its first dose": [0.4, 4.8, 12, 14, 14, 14, 13], "at_400_°C_where_the_cycles_give_no_growth": {"left_on_each_nm2": {"Si*": 14, "CCO*": 3.6, "CF3C(O)CC(CF3)O*": 1.8, "F*": 0.4}, "most_limiting_step": "The face is still slowly filling with C, F and O, of which the doses remove less than they bring."}}, "RPBE": {"outcomes": {"50 to 100 °C": "no growth of Cu, with solid Cu15Si4 favoured", "125 to 625 °C": "no growth of Cu, with solid Si favoured", "650 °C": "no growth of Cu, with solid C favoured"}, "°C": [100, 150, 200, 250, 300, 350, 400], "Cu in a cycle": [0, 0, 0, 0, 0, 0, 0], "Cu from the precursor alone, with no sink for its carbon": [0, 0, 0, 0, 0, 0, 0], "Cu from the precursor alone, if its residues can form solids, and its carbon graphite, with no barrier": [0, 0, 0, 0, 0, 0, 0], "C left in broken ligands by its first dose": [0, 0, 0, 0, 0, 0, 0], "at_400_°C_where_the_cycles_give_no_growth": {"left_on_each_nm2": {"Si*": 14}, "most_limiting_step": "hfac* → CF3C(O)CC(CF3)O* + H*, in the dose and purge of Cu(hfac)2. Its barrier on the bare face is 1.30 eV. Made ten times faster both ways, it raises the growth a few cycles later from 4.6e-05 to 0.00018, the most of 13 tried that pile up no residue. Over the last 20 of 200 more cycles the mean growth is 0.00013 with that haste, and 4.5e-05 without."}}, "rev-vdW-DF2, if every adsorbate crowds every other": {"50 to 350 °C": "no growth of Cu, with solid Si favoured", "375 to 625 °C": "no growth of Cu, with solid C favoured", "650 °C": "no growth of Cu, with solid Si favoured"}}, "one_simulated_cycle": {"about": "Cycle 100 of rev-vdW-DF2's simulation at 400 °C, on each nm². Only the largest amounts are given.", "doses": [{"dose": "Cu(hfac)2", "gases_given_off_less_taken_up": {}, "left_after_its_purge": {"Si*": 14, "CCO*": 2.6, "CF3C(O)CC(CF3)O*": 1.9, "F*": 0.62}}, {"dose": "SiH4", "gases_given_off_less_taken_up": {}, "left_after_its_purge": {"Si*": 14, "CCO*": 2.6, "CF3C(O)CC(CF3)O*": 1.9, "F*": 0.62}}]}, "simulated_window_up_to_400_°C": {"rev-vdW-DF2": "none", "r²SCAN+rVV10": "none", "optB88-vdW": "none", "RPBE": "none", "agreement": "No functional has one.", "rev-vdW-DF2, if every adsorbate crowds every other": "none"}}